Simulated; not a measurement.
{"material": "amorphous SiO₂/largely crystalline HfO₂ with an oxide layer of Lu, at 3.6×10¹⁴ cations/cm²", "family": "thinner and thicker dipole layers between amorphous silica and largely crystalline hafnia", "design": {"dopant": "Lu", "codopant": null, "share": 50, "cations": 4}, "added_cations_1e14_per_cm2": {"Lu": 3.63}, "method": "Learned potentials made this structure. NEP89 quenched the two films, and PET-MAD relaxed them, and then, with every mass set to 25 u, melted the middle of the stack at 5000 K, held it at 3200 K for 4.5 ps, cooled it to 1400 K in 9 ps and then to 100 K, and relaxed it. r²SCAN at 500 eV (PAW, Γ point, dipole correction) then relaxed it for up to 12 steps, towards 0.12 eV/Å. Atoms tagged 0 stayed where the potentials put them, and those tagged 2 moved as one body. The undoped stacks' and crystalline oxides' values were calculated beforehand in the DFT code, with the same PAW files. A threshold shift is the vacuum step of a blank, which is the same stack with a layer of HfO₂, less this stack's. The blank's layer has as many cations as this one. What HSE06 adds to the blank is taken from a blank with eight. No cell was tested for whether bonds still join the silica to the hafnia.", "check_against_measurements": "At this dose the method failed its check. With La, Al and Y, mean shifts from the blank were 0.165 V off, where predicting no shift gives 0.166, though the three came out in the measured order. From the stack with no layer, which wasn't the check's zero, they were 0.05 V off. The measured values were interpolated or scaled from other doses, and the other elements and quantities are unchecked at this one. No measured shift was compared for Lu.", "limits": "There is no silicon channel, gate metal or fixed charge, and the layer was put at the interface by hand. The potentials have no explicit long-range electrostatics. PET-MAD's energies favour large dipoles more than r²SCAN's do, so it probably exaggerates differences between layers. The slab's free faces can set its gap. The melt's height is fixed by an assumed volume for each oxide, which the added thickness mostly repeats.", "note": "This is one small glass. Its step scatters from glass to glass by 0.6 to 1.2 V, depending on the layer, so only the mean of many is a prediction. A state's shares are as the DFT code divides it among the atoms, and another division would give other shares.", "zero_of_the_shifts": "The blank only adds HfO₂ to HfO₂, which should shift nothing, yet its vacuum step lies 0.21 ± 0.05 V from that of the stack with no layer, for an unknown cause. So the zero of these shifts is unsure by about that much, and those from the blank were mostly more negative than the measured ones. This layer's mean shift is negative from the blank and positive from the stack with no layer, so the calculation doesn't show which way it moves a threshold.", "threshold_shift_of_all_cells_V": {"mean": -0.047, "standard_error": 0.087, "cells": 128, "mean_from_the_stack_with_no_layer": 0.166}, "r2SCAN": {"vacuum_step_hafnia_less_silica_eV": -2.045, "slab_gap_eV": 4.036, "highest_filled_state_shares": {"O": 0.92, "Si": 0.02, "Hf": 0.01, "Lu": 0.05}, "lowest_empty_state_shares": {"O": 0.43, "Si": 0.0, "Hf": 0.57, "Lu": 0.0}, "threshold_shift_V": -0.326, "largest_force_left_eV_per_angstrom": 0.055, "dopants": {"Lu": {"effective_coordination_number": 5.42, "oxygen_bond_angstrom": 2.215, "share_of_its_oxygens_on_Si": 0.57, "share_of_its_oxygens_on_Hf": 0.81}}, "Si_O_Si_bridges": 40, "oxygens_on_one_Si": 16, "O_O_bonds": 0}, "structure_from_the_learned_potentials": {"cell_angstrom": [10.5, 10.5, 28.0], "elements": "O O Si O Si Si Si O O O O Si O O O O O O O Si O Si O Si O Si Si O O Si O Si O O O O O Si O O Si O Si Si O O Si O O O O Si Si O O O Si O Si O O O O O O O O Si O Si Si O O O O O Hf O O Hf Hf Hf O O Hf O O O O O Hf O O Hf Hf Hf Hf O O O O O Hf O Hf O O O Hf O O O O O O O Hf Hf Hf Hf Hf O Hf Hf O O O O O O Hf O O Hf O O O Hf O O Hf O O O O O O O Lu O Lu Lu Lu O", "tags": "1010111001001001011010101001001001000011101110100000010011100111011000101121211111112112222112121211112112212112222211111121211111112111122111111111111111", "positions_angstrom": [[3.448, 1.582, 9.996], [4.858, 1.587, 7.562], [4.97, 6.867, 9.463], [4.294, 5.002, 6.64], [6.203, 4.278, 11.993], [2.227, 2.221, 10.9], [1.296, 2.94, 14.869], [9.667, 4.363, 6.045], [8.791, 8.791, 8.188], [9.935, 9.532, 13.795], [9.619, 6.216, 7.708], [8.195, 3.984, 6.665], [4.027, 5.921, 10.388], [8.882, 0.385, 5.093], [7.023, 5.058, 6.309], [6.566, 3.924, 10.417], [2.601, 3.229, 5.829], [6.437, 0.725, 17.356], [7.02, 5.652, 12.319], [2.325, 1.642, 5.929], [0.948, 4.47, 14.629], [7.65, 1.052, 5.939], [6.007, 8.947, 15.147], [9.894, 7.629, 8.444], [5.145, 8.215, 12.772], [5.708, 5.776, 6.897], [1.197, 8.036, 6.169], [9.046, 4.508, 13.445], [0.794, 8.129, 7.766], [0.125, 5.529, 6.614], [5.836, 7.954, 10.31], [8.999, 10.402, 8.194], [2.305, 1.253, 7.533], [4.643, 4.451, 12.371], [0.942, 1.291, 5.187], [7.701, 0.554, 7.491], [5.988, 5.991, 8.485], [3.509, 1.893, 8.439], [7.667, 8.787, 12.271], [9.508, 6.789, 12.773], [3.358, 5.121, 11.624], [0.524, 9.231, 5.316], [6.143, 8.894, 11.647], [4.682, 8.874, 14.164], [8.71, 2.506, 10.6], [8.339, 3.732, 8.262], [2.153, 7.506, 13.446], [3.242, 3.494, 8.449], [4.696, 9.592, 7.005], [5.389, 7.23, 6.235], [7.774, 2.646, 5.886], [4.857, 0.524, 6.304], [4.173, 8.086, 6.913], [8.929, 5.029, 10.681], [3.883, 7.493, 8.407], [3.593, 0.827, 5.32], [8.118, 3.84, 9.885], [1.79, 2.698, 16.427], [8.65, 5.536, 12.209], [1.544, 5.079, 7.274], [6.196, 0.616, 5.406], [6.677, 3.036, 12.908], [2.444, 3.816, 11.267], [10.068, 7.592, 10.027], [0.556, 6.672, 5.548], [9.367, 0.207, 9.726], [2.551, 6.197, 12.559], [10.387, 0.167, 5.673], [2.803, 8.039, 6.052], [2.924, 4.26, 7.044], [9.92, 1.447, 10.626], [10.269, 0.291, 7.284], [7.7, 9.224, 18.31], [8.469, 0.679, 20.015], [6.123, 4.268, 21.083], [0.782, 2.156, 10.114], [1.848, 6.015, 22.06], [5.038, 5.962, 19.512], [0.439, 4.436, 18.688], [1.576, 6.083, 18.426], [4.42, 5.951, 17.454], [1.124, 0.275, 13.504], [10.075, 2.11, 18.053], [8.518, 7.696, 20.092], [9.533, 0.766, 21.838], [8.055, 2.989, 16.044], [8.885, 10.363, 16.198], [6.121, 0.768, 21.09], [8.319, 2.516, 22.184], [3.178, 7.766, 22.021], [7.011, 6.021, 20.465], [1.048, 7.22, 14.634], [4.044, 10.355, 14.081], [1.848, 9.512, 22.063], [4.035, 7.86, 20.2], [7.012, 2.517, 20.465], [1.559, 2.692, 18.383], [8.317, 6.01, 22.18], [2.515, 2.061, 14.259], [0.286, 7.574, 17.854], [3.166, 7.606, 18.385], [3.854, 9.633, 16.69], [9.535, 4.267, 21.825], [7.297, 0.666, 14.024], [3.206, 0.976, 15.959], [3.174, 0.764, 22.011], [0.097, 2.508, 21.121], [7.467, 2.667, 18.46], [7.012, 9.518, 20.468], [8.568, 4.148, 20.102], [2.584, 6.094, 20.245], [8.317, 9.512, 22.191], [0.096, 6.014, 21.124], [0.095, 9.512, 21.133], [6.121, 7.768, 21.092], [0.808, 4.261, 22.898], [4.122, 4.204, 20.234], [3.996, 0.768, 20.074], [10.033, 5.901, 14.735], [9.009, 4.043, 18.02], [6.208, 2.692, 16.693], [2.512, 6.118, 16.651], [9.534, 7.766, 21.833], [8.745, 7.407, 17.676], [3.176, 4.268, 22.01], [5.157, 9.546, 19.353], [5.063, 2.519, 19.59], [3.02, 1.198, 18.126], [3.402, 7.878, 14.541], [2.194, 1.142, 12.054], [5.71, 9.296, 17.228], [2.781, 9.544, 20.26], [0.808, 0.766, 22.907], [8.448, 0.745, 17.863], [5.753, 10.445, 11.553], [1.634, 10.251, 15.443], [7.814, 5.806, 18.483], [1.847, 2.513, 22.058], [0.807, 7.761, 22.905], [9.552, 5.411, 16.621], [8.186, 9.398, 14.583], [3.083, 4.376, 18.445], [4.931, 1.926, 15.424], [2.587, 2.515, 20.214], [8.647, 7.605, 15.665], [5.462, 4.471, 16.804], [1.632, 8.802, 12.63], [5.808, 7.343, 17.309], [2.071, 8.353, 16.41], [0.06, 1.97, 14.399], [5.442, 1.24, 13.156], [9.749, 8.757, 11.703], [8.507, 2.419, 14.016], [10.072, 0.691, 12.031]]}, "structure_after_r2SCAN": {"cell_angstrom": [10.5, 10.5, 28.0], "elements": "O O Si O Si Si Si O O O O Si O O O O O O O Si O Si O Si O Si Si O O Si O Si O O O O O Si O O Si O Si Si O O Si O O O O Si Si O O O Si O Si O O O O O O O O Si O Si Si O O O O O Hf O O Hf Hf Hf O O Hf O O O O O Hf O O Hf Hf Hf Hf O O O O O Hf O Hf O O O Hf O O O O O O O Hf Hf Hf Hf Hf O Hf Hf O O O O O O Hf O O Hf O O O Hf O O Hf O O O O O O O Lu O Lu Lu Lu O", "tags": "1010111001001001011010101001001001000011101110100000010011100111011000101121211111112112222112121211112112212112222211111121211111112111122111111111111111", "positions_angstrom": [[3.413, 1.48, 9.975], [4.858, 1.587, 7.562], [4.923, 6.784, 9.456], [4.294, 5.002, 6.64], [6.209, 4.08, 12.029], [2.183, 2.027, 10.915], [1.334, 2.545, 14.984], [9.667, 4.363, 6.045], [8.791, 8.791, 8.188], [9.875, 9.394, 13.731], [9.619, 6.216, 7.708], [8.195, 3.984, 6.665], [3.992, 5.791, 10.356], [8.882, 0.385, 5.093], [7.023, 5.058, 6.309], [6.522, 3.871, 10.421], [2.601, 3.229, 5.829], [6.534, 0.136, 17.212], [7.07, 5.398, 12.463], [2.325, 1.642, 5.929], [0.975, 4.07, 14.744], [7.65, 1.052, 5.939], [6.051, 8.511, 15.119], [9.894, 7.629, 8.444], [5.138, 7.909, 12.736], [5.708, 5.776, 6.897], [1.197, 8.036, 6.169], [9.148, 4.187, 13.391], [0.794, 8.129, 7.766], [0.125, 5.529, 6.614], [5.837, 7.815, 10.308], [8.999, 10.402, 8.194], [2.305, 1.253, 7.533], [4.659, 4.333, 12.383], [0.942, 1.291, 5.187], [7.701, 0.554, 7.491], [5.988, 5.991, 8.485], [3.509, 1.893, 8.439], [7.666, 8.499, 12.316], [9.556, 6.519, 12.816], [3.37, 4.935, 11.588], [0.524, 9.231, 5.316], [6.152, 8.656, 11.678], [4.708, 8.502, 14.159], [8.613, 2.429, 10.521], [8.339, 3.732, 8.262], [2.132, 7.22, 13.45], [3.242, 3.494, 8.449], [4.696, 9.592, 7.005], [5.389, 7.23, 6.235], [7.774, 2.646, 5.886], [4.857, 0.524, 6.304], [4.173, 8.086, 6.913], [8.91, 4.934, 10.68], [3.883, 7.493, 8.407], [3.593, 0.827, 5.32], [8.064, 3.792, 9.859], [1.9, 2.236, 16.497], [8.68, 5.284, 12.246], [1.544, 5.079, 7.274], [6.196, 0.616, 5.406], [6.667, 2.774, 12.877], [2.48, 3.599, 11.31], [10.094, 7.484, 10.007], [0.556, 6.672, 5.548], [9.388, 0.149, 9.75], [2.492, 5.952, 12.516], [10.387, 0.167, 5.673], [2.803, 8.039, 6.052], [2.924, 4.26, 7.044], [9.843, 1.413, 10.668], [10.269, 0.291, 7.284], [7.709, 8.638, 18.329], [8.528, 0.067, 20.012], [6.176, 3.644, 21.058], [0.73, 2.071, 10.158], [1.902, 5.391, 22.035], [5.107, 5.368, 19.489], [0.467, 3.875, 18.601], [1.673, 5.489, 18.359], [4.524, 5.344, 17.41], [1.121, 0.016, 13.551], [10.125, 1.505, 18.072], [8.592, 7.091, 20.061], [9.587, 0.142, 21.812], [8.22, 2.636, 15.996], [9.013, 9.78, 16.263], [6.175, 0.144, 21.065], [8.373, 1.892, 22.159], [3.231, 7.142, 21.996], [7.064, 5.397, 20.44], [1.065, 6.87, 14.656], [4.088, 9.987, 14.11], [1.902, 8.888, 22.038], [4.09, 7.233, 20.185], [7.065, 1.893, 20.44], [1.56, 2.107, 18.424], [8.371, 5.386, 22.155], [2.502, 1.648, 14.28], [0.379, 7.026, 17.844], [3.265, 7.007, 18.356], [3.921, 9.142, 16.69], [9.588, 3.643, 21.8], [7.297, 0.399, 14.207], [3.251, 0.503, 15.984], [3.227, 0.14, 21.986], [0.15, 1.884, 21.096], [7.519, 2.04, 18.406], [7.065, 8.894, 20.443], [8.618, 3.515, 20.07], [2.624, 5.512, 20.219], [8.37, 8.888, 22.165], [0.149, 5.39, 21.099], [0.149, 8.888, 21.108], [6.174, 7.144, 21.066], [0.862, 3.637, 22.872], [4.179, 3.587, 20.2], [4.027, 0.149, 20.047], [10.065, 5.527, 14.76], [9.032, 3.493, 17.944], [6.399, 2.103, 16.553], [2.625, 5.576, 16.59], [9.587, 7.142, 21.808], [8.838, 6.821, 17.64], [3.229, 3.644, 21.984], [5.199, 8.938, 19.332], [5.105, 1.886, 19.612], [3.018, 0.6, 18.142], [3.415, 7.516, 14.514], [2.086, 0.868, 12.001], [5.755, 8.722, 17.227], [2.814, 8.915, 20.238], [0.861, 0.142, 22.882], [8.519, 0.155, 17.893], [5.796, 10.212, 11.646], [1.704, 9.797, 15.418], [7.863, 5.225, 18.477], [1.901, 1.889, 22.033], [0.86, 7.137, 22.88], [9.576, 5.004, 16.646], [8.186, 9.048, 14.617], [3.119, 3.809, 18.448], [4.902, 1.549, 15.416], [2.64, 1.913, 20.207], [8.712, 7.163, 15.621], [5.585, 3.788, 17.025], [1.578, 8.524, 12.67], [5.857, 6.759, 17.158], [2.146, 7.864, 16.434], [0.073, 1.576, 14.631], [5.433, 0.983, 13.245], [9.753, 8.418, 11.766], [8.647, 2.032, 13.794], [9.886, 0.902, 12.193]]}, "run_times": ["melt and quench of 2 cells with the learned potential PET-MAD, 64 runs (154 atoms): 1,735 to 4,875 s each on 4 vCPUs (AMD EPYC, Intel Xeon).", "r²SCAN relaxation, 128 runs (154 atoms): 93 to 988 s each on 16 vCPUs (AMD EPYC, Intel Xeon).", "HSE06 single point, 4 runs (154 atoms): 385 to 633 s each on 16 vCPUs (AMD EPYC, Intel Xeon)."]}